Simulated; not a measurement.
{"formula": "La2Rh3PtSn4", "space_group": "P-4m2", "property": "electric field gradients and quadrupole couplings", "method": {"name": "r²SCAN", "program": "dft", "known_error": "These runs use's own PAW data, which differ from the ground state's."}, "notes": ["The gradients are for atoms at rest. Vzz is the tensor's principal value of largest size. A coupling is the size of eQVzz/h, for the isotope's tabulated quadrupole moment Q (Stone, IAEA, INDC(NDS)-0833, 2021). A site's number counts its element's sites in the structure's order.", "Spin–orbit coupling is left out, which can move the gradients at and beside Pt and Sn. In our tests it moved some heavy elements' by next to nothing, and Bi's in Bi₂Se₃ by over half.", "We haven't compared a gradient at Pt with measurement, so the known error doesn't cover it."], "caution": "Some of these results are doubtful; see the notes after them.", "structure": {"cell": {"a": 4.567, "c": 10.589}, "sites": [["La", "2g", 0, 0.5, 0.2479], ["Rh", "1a", 0, 0, 0], ["Rh", "2g", 0, 0.5, 0.6278], ["Pt", "1b", 0.5, 0.5, 0], ["Sn", "1c", 0.5, 0.5, 0.5], ["Sn", "1d", 0, 0, 0.5], ["Sn", "2g", 0, 0.5, 0.8707]], "relaxed_in": "r²SCAN", "starting_structure": "a calculated one from the Alexandria database"}, "values": {"sites": {"La": {"Vzz_1e21_V_per_m2": 4.17, "asymmetry": 0.01, "isotope": "139La", "quadrupole_coupling_size_MHz": 20.8, "highest_NQR_line_MHz": 4.45}, "Rh1": {"Vzz_1e21_V_per_m2": 1.49, "asymmetry": 0.0}, "Rh2": {"Vzz_1e21_V_per_m2": -1.32, "asymmetry": 0.32}, "Pt": {"Vzz_1e21_V_per_m2": 4.7, "asymmetry": 0.0, "Vzz_axis": "along c"}, "Sn1": {"Vzz_1e21_V_per_m2": -9.18, "asymmetry": 0.0}, "Sn2": {"Vzz_1e21_V_per_m2": -9.31, "asymmetry": 0.0}, "Sn3": {"Vzz_1e21_V_per_m2": -5.69, "asymmetry": 0.36}}}, "ground_state": {"method": "r²SCAN", "program": "dft", "energy_above_hull_meV_per_atom": 32, "magnetic_order": "none"}, "notes_on_the_results": {"notes": ["By Löwdin's projections in the DFT code, Pt's d orbitals hold 9.07 electrons, and dxy + dx²−y² − (dxz + dyz)/2 − dz² is −0.05, with z along the axis of Vzz. These counts move charge from anions to cations, so they compare only between sites with like neighbours, and to about 0.03 electron. A positive imbalance makes Vzz more positive, but uneven p orbitals, which aren't counted, often outweigh it.", "The gradient at Pt is what is left of large parts that cancel.", "At La, Rh1, Rh2, Sn1, Sn2 and Sn3, a coarser mesh of k-points may change the gradient by up to a quarter, or by 0.04 × 10²¹ V/m² where it is small."]}, "run_times": {"this_property": ["r²SCAN single point with electric field gradients (10 atoms, 1,800 k-points): 89 s on 4 vCPUs (Intel Xeon).", "r²SCAN single point with electric field gradients on a coarser k-mesh as a check (10 atoms, 800 k-points): 81 s on 4 vCPUs (Intel Xeon).", "r²SCAN single point (10 atoms, 384 k-points): 56 s on 4 vCPUs (Intel Xeon).", "Together these used 15 vCPU-minutes."]}}